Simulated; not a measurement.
{"formula": "GeI2", "space_group": "P-3m1", "property": "relaxed structure and ground state", "method": {"name": "r²SCAN+D4", "program": "dft", "in_general": "The crystal is relaxed with density functional theory in a plane-wave PAW code, using r²SCAN+D4, with spin. That is r²SCAN, a meta-GGA functional, with the D4 correction for dispersion forces. DFT starts from a learned potential's guess (PET-MAD or PET-OMat) where that lies near the starting structure, and from the starting structure too where the guess goes far. A few collinear magnetic orders are tried wherever a moment survives, and the relaxation keeps the starting symmetry unless such an order lowers it. All this is at 0 K, for perfectly ordered crystals, without zero-point energy, spin–orbit coupling or a Hubbard U. D4 adds an attraction between pairs of atoms, whose strength goes by their elements, their numbers of neighbours and their estimated charges, and a term for triples. For many elements the pairs' strength can change abruptly with the number of neighbours, which put steps of up to 40 meV per atom in the energies of their measured crystals as we scaled the cells. Such steps turned up with Be, Na, Mg, K, Ca, Cr, Mn, Fe, Co, Ni, Rb, Sr, Tc, Ru, Pd, In, Sn, Cs, Ba, Eu, Re, Os, Tl and Pb, though seldom with some of them. Smaller ones, of up to about 7 meV per atom, also turned up with some of the other elements, most often Mo and W.", "caveats": ["Spin–orbit coupling, which is left out, may narrow this gap. In our tests on 207 iodides, pooled over methods from PBE and r²SCAN to hybrids and G₀W₀, it took 0.2 eV off the gap in the median, and up to 0.5."]}, "values": {"volume_Å3_per_atom": 36.24, "density_g_per_cm3": 4.99, "formation_energy_eV_per_atom": -0.306, "band_gap_eV": 2.23, "least_direct_gap_eV": 2.29, "magnetic_order": "none"}, "structure": {"cell": {"a": 4.241, "c": 6.979}, "sites": [["Ge", "1a", 0, 0, 0], ["I", "2d", "1/3", "2/3", 0.2498]], "relaxed_in": "r²SCAN+D4", "starting_structure": "a calculated one from the Materials Cloud three-dimensional crystals database, as copied in the data set Massive Atomic Diversity", "before_relaxation": {"space_group": "P-3m1", "cell": {"a": 4.191, "c": 6.873}, "sites": [["Ge", "1a", 0, 0, 0], ["I", "2d", "1/3", "2/3", 0.252]]}}, "notes_on_the_results": {"notes": ["Relaxed GeI₂: space group P-3m1, 3 atoms in the primitive cell, 36.24 Å³ per atom, 4.99 g/cm³", "Neighbours: Ge has 6 I at 3.01 Å [GeI₆ octahedron]. I has 3 Ge at 3.01 Å.", "The strongest bonds, judged by their lengths, form layers, and the shortest contact between those is I–I at 4.26 Å.", "Formation energy: −0.306 eV per atom, from Ge (space group Fd-3m) and solid I₂ (space group Cmce).", "Magnetism: no moments survive from a start with parallel spins.", "Band gap (r²SCAN+D4): 2.23 eV, indirect, from a point near k = (0.12, 0, 0.39) to A. At their nearest, the two edges' k-points lie 0.23 Å⁻¹ apart. The least direct gap is 2.29 eV, at A. Spin–orbit coupling, which is left out, may narrow this gap. In our tests on 207 iodides, pooled over methods from PBE and r²SCAN to hybrids and G₀W₀, it took 0.2 eV off the gap in the median, and up to 0.5. Here k is in the reciprocal axes of the conventional cell."]}, "run_times": {"this_calculation": ["r²SCAN+D4 single point (3 atoms, 108 k-points, spin-polarised): 4 s on 4 vCPUs (AMD EPYC).", "r²SCAN+D4 relaxation, 2 runs (3 atoms): 5 s (108 k-points, 6 steps) and 7 s (450 k-points, 3 steps) on 4 vCPUs (AMD EPYC).", "r²SCAN+D4 single point with band energies, 4 runs (3 atoms, 108 k-points): from 3 s (bands at 15 k-points) to 5 s (bands at 70 k-points) on 4 vCPUs (AMD EPYC), summing to 16 s.", "Together these used 2.1 vCPU-minutes."]}}